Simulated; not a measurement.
{"conductor": "Rh (fcc)", "space_group": "Fm-3m (225)", "shape": "a free-standing (100) film", "atoms_in_the_bare_cut's_repeat": "Rh6", "cover_on_the_upper_face": "H", "nominal_thickness_nm_at_r²SCAN's_lattice": 1.14, "series": ["The (100) films of Rh (fcc), with H on the upper face", "Covers on the 1.14 nm (100) film of Rh (fcc)"], "about": "The ballistic conductance counts the channels that are open along the current, with the atoms at rest. It's the most that this perfect periodic structure could pass, with ideal contacts, and isn't a resistivity: a real line conducts far less once it's longer than a mean free path, and roughness can scatter its surface's states most.", "method": "Plane-wave PAW DFT in VASP, in r²SCAN, PBEsol and RPBE, at 450 eV, with the datasets H and Rh_pv, about 13 Å of vacuum and no dipole correction. The structure is r²SCAN's, and in PBEsol and RPBE it's scaled evenly to that method's own bulk volume, without being relaxed again. The self-consistent run, which gives the work function, has a Gaussian smearing of 0.06 eV, and k-points that span 60 Å or more. In its fixed potential we took the bands and their slopes at 1404 k-points in r²SCAN, on a mesh that is 3 times as fine near the Fermi level. Our own script then continued each level linearly across its cell of that mesh, found the chemical potential at 300 K, and averaged the number of open channels over the electrons' energies. The bulk's values are calculated likewise, along the same direction. The nominal thickness is that of a layer that holds the conductor's atoms at the bulk's mean volume for an atom. The adsorption energy is over the bare film and half of a molecule of H2, at 0 K and with no zero-point energy, so a negative one binds. 1 fΩ m² is 10⁻¹⁵ Ω m², and one quantum is 77.5 µS.", "structure_found_by": "It's a flat cut through the crystal. It keeps r²SCAN's bulk lattice along its plane, in the shortest repeat. PBEsol relaxed all its atoms, both as cut and from a shaken start with no symmetry. The shaken one ended no lower, to within 4 meV, so r²SCAN then relaxed the other. Longer repeats and other packings weren't searched, so it needn't be the lowest form, and a real film might reconstruct or break up. One H atom in each 2 of those repeats was then set on the upper face at 6 places in turn, and the whole film was shaken and relaxed in PBEsol. Those ended up to 0.35 eV apart, and r²SCAN relaxed the lowest, in any symmetry that it nearly had and that cost it no energy. It did the same for the next that was over 0.02 eV higher, and this is the lower of the two. Other coverages, other orders and starts beneath the face weren't tried. The cover has one atom in every 2 repeats of the bare film, or 6.9 per nm². It's perfectly ordered, so it changes the bands but scatters nothing. Its atoms lie 3.8 Å apart, in rows that are 3.8 Å apart and run at 45° to [011] and 0° to [001]. r²SCAN's relaxation has 0.1 eV of smearing, and k-points that span 40 Å or more. With those it also tried a start with parallel moments and one with mixed signs. No moment of 0.1 μB stayed that lowers the cell by 3 meV, so the final runs start with no spin.", "tests": "Our sums gave free electrons' exact conductance within 1% in one, two and three dimensions, but they can miscount at a node or a small gap, usually upwards, unless the mesh there is very fine. Several metals' bulk conductances are within about 1% of those that a second code, our DFT code, gave by another method, and CoSi's and CuAl2's within 3%. A finer mesh moved most tested bulks' by at most about 1%. In seven films, of Cu, Ru, Mo, NiAl, MoP, CoSi and NbAs, a cutoff of 600 eV, 5 Å more vacuum, denser k-points or a finer mesh for the bands moved r²SCAN's conductance by at most 1.1%, its excess energy by 0.4% and its work function by 0.03 eV (0.7%). ", "lab_check": "The conductance hasn't been checked against measurements. The work functions missed our check, on 24 clean faces of ten elements, in films of 1.5 nm or more, against Derry, Kern and Worth's recommended values (as arXiv:1902.07811 quotes them). On average r²SCAN's were 0.28 eV (5.9%) off, PBEsol's 0.20 eV (4.2%) and RPBE's 0.41 eV (8.7%), mostly too low, where our mark was 5%. Their changes between faces were 38 to 43% off, against a mark of 35%, though about 89% had the right sign.", "results": {"r²SCAN": {"ballistic_conductance_along": {"[011]": {"in_quanta_of_2e2_over_h_per_nm_of_width": 21.1, "per_area_of_the_cross_section_per_fOhm_m2": 1.43, "the_bulk's_per_fOhm_m2": 2.31, "over_the_bulk's": 0.618, "over_the_bare_film's": 0.787, "quanta_with_the_chemical_potential_shifted_by_eV": {"-0.2": 21.6, "-0.1": 21.0, "+0.1": 20.5, "+0.2": 20.9}, "conductivity_over_the_bulk's_if_all_states_had_one_lifetime": 0.435}, "[001]": {"in_quanta_of_2e2_over_h_per_nm_of_width": 22.4, "per_area_of_the_cross_section_per_fOhm_m2": 1.52, "the_bulk's_per_fOhm_m2": 2.38, "over_the_bulk's": 0.639, "over_the_bare_film's": 0.801, "quanta_with_the_chemical_potential_shifted_by_eV": {"-0.2": 23.2, "-0.1": 22.4, "+0.1": 22.2, "+0.2": 22.3}, "conductivity_over_the_bulk's_if_all_states_had_one_lifetime": 0.429}}, "density_of_states_at_the_chemical_potential_per_eV_and_atom_of_the_conductor": 1.27, "the_bulk's_density_of_states": 1.23, "mean_of_the_two_faces'_work_functions_eV": 5.25, "adsorption_energy_eV_per_atom": -0.6}, "PBEsol": {"lengths_scaled_by": 0.9935, "ballistic_conductance_along": {"[011]": {"in_quanta_of_2e2_over_h_per_nm_of_width": 20.9, "per_area_of_the_cross_section_per_fOhm_m2": 1.43, "the_bulk's_per_fOhm_m2": 2.33, "over_the_bulk's": 0.614, "over_the_bare_film's": 0.781, "quanta_with_the_chemical_potential_shifted_by_eV": {"-0.2": 21.9, "-0.1": 21.3, "+0.1": 21.4, "+0.2": 22.3}, "conductivity_over_the_bulk's_if_all_states_had_one_lifetime": 0.441}, "[001]": {"in_quanta_of_2e2_over_h_per_nm_of_width": 22.3, "per_area_of_the_cross_section_per_fOhm_m2": 1.52, "the_bulk's_per_fOhm_m2": 2.39, "over_the_bulk's": 0.636, "over_the_bare_film's": 0.795, "quanta_with_the_chemical_potential_shifted_by_eV": {"-0.2": 23.3, "-0.1": 22.7, "+0.1": 23.0, "+0.2": 23.9}, "conductivity_over_the_bulk's_if_all_states_had_one_lifetime": 0.44}}, "density_of_states_at_the_chemical_potential_per_eV_and_atom_of_the_conductor": 1.24, "the_bulk's_density_of_states": 1.24, "mean_of_the_two_faces'_work_functions_eV": 5.34, "adsorption_energy_eV_per_atom": -0.7}, "RPBE": {"lengths_scaled_by": 1.0128, "ballistic_conductance_along": {"[011]": {"in_quanta_of_2e2_over_h_per_nm_of_width": 20.7, "per_area_of_the_cross_section_per_fOhm_m2": 1.39, "the_bulk's_per_fOhm_m2": 2.26, "over_the_bulk's": 0.613, "over_the_bare_film's": 0.784, "quanta_with_the_chemical_potential_shifted_by_eV": {"-0.2": 21.1, "-0.1": 20.9, "+0.1": 20.5, "+0.2": 21.8}, "conductivity_over_the_bulk's_if_all_states_had_one_lifetime": 0.43}, "[001]": {"in_quanta_of_2e2_over_h_per_nm_of_width": 22.1, "per_area_of_the_cross_section_per_fOhm_m2": 1.48, "the_bulk's_per_fOhm_m2": 2.33, "over_the_bulk's": 0.635, "over_the_bare_film's": 0.799, "quanta_with_the_chemical_potential_shifted_by_eV": {"-0.2": 22.7, "-0.1": 22.2, "+0.1": 22.1, "+0.2": 23.3}, "conductivity_over_the_bulk's_if_all_states_had_one_lifetime": 0.427}}, "density_of_states_at_the_chemical_potential_per_eV_and_atom_of_the_conductor": 1.43, "the_bulk's_density_of_states": 1.38, "mean_of_the_two_faces'_work_functions_eV": 5.06, "adsorption_energy_eV_per_atom": -0.37}}, "agreement_on_the_conductance_per_area": {"[011]": {"range_across_methods_as_percent_of_their_mean": 3, "it_is": "below the bulk's in every method"}, "[001]": {"range_across_methods_as_percent_of_their_mean": 3, "it_is": "below the bulk's in every method"}}, "inside_the_film": {"about": "In r²SCAN. The shares of the conductance along [011] weigh each state by its projections on the atoms' spheres, which favour d orbitals.", "layers": 6, "spacings_of_the_top_layers_in_the_bulk_and_here_A": [[1.902, 1.838], [1.902, 1.902], [1.902, 1.916]], "the_cover": {"atoms_per_nm2": 6.9, "height_over_the_conductor's_highest_atom_A": 1.13, "bonds_within_1.25_times_its_shortest_A": {"Rh": [1.75, 1.75]}, "percent_of_the_conductance": 0.1}, "percent_of_the_conductance_by_layer_from_the_top": [["Rh2", 16.2], ["Rh2", 16.4], ["Rh2", 15.5], ["Rh2", 15.9], ["Rh2", 18.0], ["Rh2", 17.9]]}, "structure_in_r²SCAN": {"repeat_A": [[2.6902, 2.6902, 0.0], [-2.6902, 2.6902, 0.0]], "currents'_directions": {"[011]": [1.0, 0.0, 0.0], "[001]": [0.707, 0.707, 0.0]}, "atoms_A": [["Rh", 1.387, 1.314, 7.565], ["Rh", 0.043, -0.03, 9.383], ["Rh", 1.393, 1.314, 11.287], ["Rh", 0.047, -0.038, 13.203], ["Rh", 1.385, 1.314, 15.105], ["Rh", 0.051, -0.025, 16.943], ["Rh", 1.389, 4.004, 7.565], ["Rh", 0.043, 2.658, 9.383], ["Rh", 1.388, 4.004, 11.287], ["Rh", 0.047, 2.667, 13.203], ["Rh", 1.403, 4.004, 15.105], ["Rh", 0.051, 2.654, 16.943], ["H", 0.072, 1.314, 18.071]]}, "run_times": ["r²SCAN relaxation of a bulk crystal, in VASP, 2 runs (1 atoms): 15 to 30 s each on 16 vCPUs (AMD EPYC).", "r²SCAN bands of a bulk crystal, in VASP (1 atoms): 231 s on 16 vCPUs (Intel Xeon).", "PBEsol relaxation of a bulk crystal, in VASP, 2 runs (1 atoms): 5 to 12 s each on 16 vCPUs (AMD EPYC).", "PBEsol bands of a bulk crystal, in VASP (1 atoms): 99 s on 16 vCPUs (AMD EPYC).", "RPBE relaxation of a bulk crystal, in VASP, 2 runs (1 atoms): 14 to 16 s each on 16 vCPUs (AMD EPYC).", "RPBE bands of a bulk crystal, in VASP (1 atoms): 103 s on 16 vCPUs (AMD EPYC).", "PBEsol relaxation of a film, in VASP, 10 runs (6 to 13 atoms): 60 to 1,549 s each on 16 vCPUs (AMD EPYC, Intel Xeon).", "r²SCAN relaxation of a film, in VASP, 3 runs (6 to 13 atoms): 317 to 1,933 s each on 16 vCPUs (AMD EPYC, Intel Xeon).", "r²SCAN single point of a film, in VASP, 7 runs (6 to 13 atoms): 130 to 3,261 s each on 16 vCPUs (AMD EPYC, Intel Xeon).", "r²SCAN bands of a film, in VASP, 2 runs (6 to 13 atoms): 3,033 to 7,808 s each on 16 vCPUs (AMD EPYC).", "r²SCAN single point of a bulk crystal, in VASP (1 atoms): 55 s on 16 vCPUs (AMD EPYC).", "PBEsol bands of a film, in VASP, 2 runs (6 to 13 atoms): 948 to 4,407 s each on 16 vCPUs (AMD EPYC, Intel Xeon).", "PBEsol single point of a bulk crystal, in VASP (1 atoms): 31 s on 16 vCPUs (AMD EPYC).", "RPBE bands of a film, in VASP, 2 runs (6 to 13 atoms): 751 to 6,923 s each on 16 vCPUs (AMD EPYC, Intel Xeon).", "RPBE single point of a bulk crystal, in VASP (1 atoms): 21 s on 16 vCPUs (AMD EPYC).", "PBEsol relaxation of a film, in VASP, which ended unfinished (13 atoms): 2,718 s on 16 vCPUs (AMD EPYC).", "r²SCAN relaxation of a molecule, in VASP, 2 runs (2 atoms): 26 to 31 s each on 16 vCPUs (AMD EPYC).", "r²SCAN single point of a molecule, in VASP (2 atoms): 12 s on 16 vCPUs (AMD EPYC).", "PBEsol single point of a film, in VASP (6 atoms): 73 s on 16 vCPUs (AMD EPYC).", "PBEsol relaxation of a molecule, in VASP, 2 runs (2 atoms): 6 to 11 s each on 16 vCPUs (AMD EPYC, Intel Xeon).", "PBEsol single point of a molecule, in VASP (2 atoms): 7 s on 16 vCPUs (AMD EPYC).", "RPBE single point of a film, in VASP (6 atoms): 78 s on 16 vCPUs (AMD EPYC).", "RPBE relaxation of a molecule, in VASP, 2 runs (2 atoms): 6 to 25 s each on 16 vCPUs (AMD EPYC).", "RPBE single point of a molecule, in VASP (2 atoms): 8 s on 16 vCPUs (AMD EPYC)."]}